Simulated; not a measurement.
{"formula": "C18H15F4IrNO", "space_group": "P-1", "property": "Mössbauer parameters", "of": {"nucleus": "193Ir"}, "method": {"name": "r²SCAN+rVV10", "program": "dft", "known_error": "These runs use's own PAW data, which differ from the ground state's."}, "notes": ["Spin–orbit coupling is left out, which can move the gradients at and beside Ir. In our tests it moved some heavy elements' by next to nothing, and Bi's in Bi₂Se₃ by over half.", "The remaining notes are on the crystal's structure and ground state.", "In a crystal of molecules, the gap in r²SCAN+rVV10 was typically 35 to 45% narrower than by G₀W₀ in our tests."], "structure": {"cell": {"a": 8.346, "b": 9.286, "c": 11.686, "alpha": 72.51, "beta": 76.7, "gamma": 64.46}, "sites": [["N", "2i", 0.1314, 0.281, 0.4702], ["H", "2i", -0.0071, 0.9805, 0.2521], ["H", "2i", 0.0305, 0.8064, 0.927], ["H", "2i", 0.0391, 0.9446, 0.6186], ["H", "2i", 0.0416, 0.3554, 0.0024], ["H", "2i", 0.0991, 0.6397, 0.8596], ["H", "2i", 0.1248, 0.859, 0.3711], ["H", "2i", 0.2378, 0.504, 0.0956], ["H", "2i", 0.2975, 0.4163, 0.9696], ["H", "2i", 0.3224, 0.951, 0.6917], ["H", "2i", 0.3535, 0.9614, 0.4962], ["H", "2i", 0.3874, 0.7968, 0.4352], ["H", "2i", 0.342, 0.7906, 0.8219], ["H", "2i", 0.4642, 0.3953, 0.0505], ["H", "2i", 0.4363, 0.1388, 0.5803], ["H", "2i", 0.4682, 0.7484, 0.6832], ["Ir", "2i", 0.4227, 0.9763, 0.1227], ["C", "2i", 0.0133, 0.2798, 0.0894], ["C", "2i", 0.031, 0.3827, 0.4058], ["C", "2i", 0.0618, 0.9839, 0.3193], ["C", "2i", 0.0665, 0.3515, 0.7394], ["C", "2i", 0.0937, 0.4925, 0.6707], ["C", "2i", 0.1719, 0.1954, 0.1574], ["C", "2i", 0.1934, 0.0607, 0.2625], ["C", "2i", 0.195, 0.2262, 0.8087], ["C", "2i", 0.2546, 0.5002, 0.6778], ["C", "2i", 0.3162, 0.2465, 0.1426], ["C", "2i", 0.3307, 0.3977, 0.0592], ["C", "2i", 0.3365, 0.865, 0.0643], ["C", "2i", 0.3546, 0.025, 0.3077], ["C", "2i", 0.3594, 0.2282, 0.8151], ["C", "2i", 0.3801, 0.3734, 0.7479], ["C", "2i", 0.4198, 0.9034, 0.4201], ["C", "2i", 0.4161, 0.8368, 0.7404], ["C", "2i", 0.4328, 0.1392, 0.232], ["O", "2i", 0.2672, 0.798, 0.0372], ["F", "2i", 0.0853, 0.6615, 0.2634], ["F", "2i", 0.1543, 0.0965, 0.8708], ["F", "2i", 0.2873, 0.6327, 0.6136], ["F", "2i", 0.4683, 0.6064, 0.2553]], "relaxed_in": "r²SCAN+rVV10", "starting_structure": "a measured one from the Crystallography Open Database"}, "values": {"sites": {"Ir": {"isomer_shift_mm_per_s": -0.25, "quadrupole_splitting_mm_per_s": 4.05, "Vzz_1e21_V_per_m2": 25.2, "asymmetry": 0.5, "Vzz_axis": "at 55° to its shortest bond (to C)"}}}, "ground_state": {"method": "r²SCAN+rVV10", "program": "dft", "energy_above_hull_meV_per_atom": 295, "magnetic_order": "none"}, "notes_on_the_results": {"notes": ["The parameters are for atoms at rest. Velocities are for the γ ray of 73 keV. The splitting has the sign of eQVzz, for the ground level's tabulated quadrupole moment Q of +751 mb (Stone, IAEA, INDC(NDS)-0833, 2021).", "By Löwdin's projections in the DFT code, Ir's d orbitals hold 7.62 electrons, and dxy + dx²−y² − (dxz + dyz)/2 − dz² is +0.37, with z along the axis of Vzz. These counts move charge from anions to cations, so they compare only between sites with like neighbours, and to about 0.03 electron. A positive imbalance makes Vzz more positive, but uneven p orbitals, which aren't counted, often outweigh it.", "The isomer shift is against Ir metal, from the density at the nucleus by a straight line that is fitted to the measured shifts of 7 sites. So few sites make the known error itself unsure, and five of them are complex ions, which we calculated in salts of our own choice."]}, "run_times": {"this_property": ["r²SCAN+rVV10 single point with electric field gradients (80 atoms, 60 k-points): 4.0 min on 4 vCPUs (Intel Xeon).", "r²SCAN+rVV10 single point (80 atoms, 60 k-points): 62 s on 16 vCPUs (Intel Xeon).", "Together these used 32 vCPU-minutes."]}}